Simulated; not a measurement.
{"material": "amorphous SiO₂/largely crystalline HfO₂ with an oxide layer of 75% Ta and 25% Cs", "family": "dipole layers between amorphous silica and largely crystalline hafnia", "design": {"dopant": "Ta", "codopant": "Cs", "share": 25}, "added_cations_1e14_per_cm2": {"Cs": 1.81, "Ta": 5.44}, "method": "Learned potentials made this structure. NEP89 quenched the two films, and PET-MAD relaxed them, and then, with every mass set to 25 u, melted the middle of the stack at 5000 K, held it at 3200 K for 4.5 ps, cooled it to 1400 K in 9 ps and then to 100 K, and relaxed it. r²SCAN at 500 eV (PAW, Γ point, dipole correction) then relaxed it for up to 12 steps, towards 0.12 eV/Å. Atoms tagged 0 stayed where the potentials put them, and those tagged 2 moved as one body. The undoped stacks' and crystalline oxides' values were calculated beforehand in the DFT code, with the same PAW files. A threshold shift is the vacuum step of a blank, which is the same stack with a layer of HfO₂, less this stack's.", "check_against_measurements": "This method missed its check: for six elements, differences between mean shifts were 0.32 V off, where 0.25 was allowed and predicting no change gives 0.44. That supports a large change's direction, and not its size. The other quantities are unchecked. No measured shift was compared for Cs.", "limits": "There is no silicon channel, gate metal or fixed charge, and the layer was put at the interface by hand. The potentials have no explicit long-range electrostatics. PET-MAD's energies favour large dipoles more than r²SCAN's do, so it probably exaggerates differences between layers. The slab's free faces can set its gap. The melt's height is fixed by an assumed volume for each oxide, which the added thickness mostly repeats.", "note": "This is one small glass. Its step scatters from glass to glass by 0.6 to 1.2 V, depending on the layer, so only the mean of many is a prediction. A state's shares are as the DFT code divides it among the atoms, and another division would give other shares.", "zero_of_the_shifts": "The blank only adds HfO₂ to HfO₂, which should shift nothing, yet its vacuum step lies 0.26 ± 0.05 V from that of the stack with no layer, for an unknown cause. So the zero of these shifts is unsure by about that much, and those from the blank were mostly more negative than the measured ones.", "threshold_shift_of_all_cells_V": {"mean": -0.837, "standard_error": 0.093, "cells": 128, "mean_from_the_stack_with_no_layer": -0.572}, "r2SCAN": {"vacuum_step_hafnia_less_silica_eV": -1.199, "slab_gap_eV": 3.099, "highest_filled_state_shares": {"O": 0.94, "Si": 0.05, "Hf": 0.0, "Ta": 0.0, "Cs": 0.01}, "lowest_empty_state_shares": {"O": 0.35, "Si": 0.01, "Hf": 0.06, "Ta": 0.59, "Cs": 0.0}, "threshold_shift_V": -0.351, "largest_force_left_eV_per_angstrom": 0.087, "dopants": {"Cs": {"effective_coordination_number": 7.76, "oxygen_bond_angstrom": 3.167, "share_of_its_oxygens_on_Si": 0.71, "share_of_its_oxygens_on_Hf": 0.18}, "Ta": {"effective_coordination_number": 5.15, "oxygen_bond_angstrom": 1.943, "share_of_its_oxygens_on_Si": 0.3, "share_of_its_oxygens_on_Hf": 0.48}}, "Si_O_Si_bridges": 44, "oxygens_on_one_Si": 8, "O_O_bonds": 0}, "structure_from_the_learned_potentials": {"cell_angstrom": [10.5, 10.5, 30.0], "elements": "O O Si O O O O O O O Si O O O Si Si O O Si Si O O Si Si O O Si O Si Si O Si Si Si Si Si O Si Si O Si O Si O O O O O Si O O O O O O Si O O O O O O O Si O O Si O O O O O Hf O O Hf O O O O O Hf Hf Hf O Hf O O O O Hf O O O Hf O O Hf Hf O O O O O O O Hf O O O Hf Hf Hf O O O O O O O O Hf O O O Hf Hf Hf O Hf O Hf O O Hf O O O O Hf Hf Hf O O Ta O Ta O O O Cs O Ta Cs O O O O O O O Ta Ta O O Ta O O", "tags": "010111010010110100001001011111000111000000000101000011110111110111111000211212212211112222212211112211211212211121122121221121121222211211221221111111111111111111111111", "positions_angstrom": [[8.918, 8.432, 8.392], [8.639, 9.451, 17.175], [9.775, 1.052, 7.158], [8.217, 10.265, 10.108], [8.59, 7.465, 10.726], [5.897, 0.558, 11.03], [4.837, 8.443, 7.99], [9.22, 6.765, 13.112], [6.283, 1.078, 8.606], [0.777, 1.049, 6.571], [3.476, 8.41, 12.917], [5.702, 6.305, 5.561], [0.642, 0.231, 11.051], [4.951, 6.586, 9.979], [7.134, 6.383, 6.434], [0.956, 9.868, 12.4], [3.78, 4.45, 5.306], [2.109, 9.531, 5.446], [1.842, 8.138, 6.287], [5.511, 2.351, 7.96], [8.016, 8.619, 14.661], [2.535, 3.349, 7.26], [4.111, 5.93, 5.957], [8.799, 3.507, 10.461], [6.579, 3.515, 7.737], [1.558, 0.31, 13.543], [0.446, 1.431, 9.981], [2.741, 6.233, 11.08], [9.394, 8.172, 13.959], [8.022, 8.664, 9.785], [4.159, 5.885, 7.581], [8.142, 3.76, 7.459], [2.794, 3.078, 8.829], [1.546, 4.127, 14.122], [1.65, 5.094, 11.072], [9.271, 6.24, 11.554], [8.94, 2.442, 6.859], [2.239, 0.499, 6.144], [9.228, 8.556, 6.801], [8.087, 7.658, 6.032], [5.133, 6.892, 8.424], [8.111, 5.044, 6.434], [3.501, 2.99, 5.996], [4.367, 2.756, 9.029], [4.866, 2.257, 6.486], [10.24, 2.754, 10.674], [2.849, 6.98, 5.638], [4.946, 4.665, 11.865], [3.508, 9.333, 8.319], [3.264, 0.193, 7.425], [6.653, 6.576, 7.976], [2.259, 8.384, 7.856], [6.374, 8.682, 10.145], [0.228, 5.866, 10.946], [1.7, 4.292, 12.51], [5.173, 9.621, 10.808], [0.204, 7.961, 6.344], [2.124, 4.21, 9.781], [7.668, 2.353, 10.604], [4.361, 7.077, 12.657], [2.048, 8.681, 12.141], [4.544, 9.487, 12.292], [8.663, 4.085, 8.97], [7.105, 0.955, 10.042], [3.834, 9.727, 9.856], [8.535, 4.763, 11.48], [4.332, 6.008, 11.385], [1.904, 1.788, 9.359], [0.517, 5.24, 14.728], [9.102, 10.183, 6.549], [2.8, 1.732, 5.213], [9.939, 0.973, 8.778], [10.36, 8.079, 24.36], [5.11, 0.068, 21.224], [8.534, 5.205, 21.018], [6.859, 2.831, 24.363], [1.546, 5.324, 21.116], [1.612, 4.124, 24.734], [3.359, 1.356, 22.973], [4.947, 8.293, 20.026], [10.358, 9.33, 22.777], [3.359, 2.83, 24.361], [5.363, 1.515, 18.58], [0.102, 9.237, 20.648], [1.938, 9.853, 16.598], [8.568, 6.244, 19.198], [8.61, 1.685, 24.787], [3.359, 6.607, 22.975], [6.86, 6.606, 22.974], [8.608, 9.374, 24.735], [8.61, 5.494, 23.262], [3.945, 8.152, 17.426], [10.36, 6.608, 22.971], [1.608, 1.683, 24.785], [1.739, 1.744, 19.026], [6.681, 5.395, 19.088], [5.644, 10.34, 16.951], [10.359, 3.787, 20.699], [3.36, 8.08, 24.362], [5.109, 1.684, 24.786], [1.612, 0.102, 21.096], [0.146, 10.283, 18.799], [10.359, 1.357, 22.974], [3.477, 0.555, 19.085], [10.115, 7.444, 20.026], [5.11, 6.934, 24.787], [5.062, 6.799, 18.521], [6.858, 9.329, 22.778], [10.358, 4.081, 22.78], [8.741, 10.322, 20.999], [6.693, 9.295, 20.648], [8.553, 1.362, 19.537], [6.861, 8.079, 24.362], [3.406, 5.954, 19.445], [2.942, 4.187, 14.997], [5.105, 4.125, 24.735], [8.606, 4.126, 24.737], [1.664, 5.386, 17.25], [6.86, 1.357, 22.975], [7.136, 2.624, 18.837], [8.612, 6.933, 24.787], [5.109, 0.244, 23.262], [10.272, 2.33, 19.123], [1.692, 2.797, 20.781], [3.359, 4.08, 22.777], [3.396, 4.214, 20.631], [6.726, 3.961, 20.551], [1.608, 0.244, 23.259], [5.148, 5.144, 21.225], [5.109, 5.494, 23.262], [5.109, 9.374, 24.735], [8.608, 0.245, 23.262], [6.859, 4.079, 22.779], [2.813, 3.507, 18.76], [3.431, 9.61, 20.581], [1.607, 9.374, 24.733], [8.519, 2.665, 20.995], [0.691, 7.677, 17.641], [3.36, 9.328, 22.778], [10.36, 2.83, 24.363], [1.425, 6.458, 19.315], [1.608, 5.494, 23.262], [1.608, 6.934, 24.787], [6.859, 0.166, 19.209], [3.936, 9.407, 15.999], [3.53, 0.708, 15.3], [0.054, 9.465, 17.032], [3.098, 8.536, 14.486], [5.491, 8.72, 15.068], [4.507, 5.36, 17.113], [6.306, 5.576, 14.407], [4.686, 2.648, 17.074], [3.337, 3.964, 16.909], [4.111, 2.162, 12.602], [1.85, 2.175, 16.972], [10.351, 0.395, 15.791], [9.102, 5.93, 17.085], [10.05, 9.23, 12.934], [10.36, 5.074, 19.19], [10.397, 7.949, 15.29], [4.969, 2.825, 20.165], [6.937, 9.005, 16.296], [0.231, 6.232, 16.33], [6.627, 7.496, 17.265], [0.993, 2.662, 14.441], [1.624, 1.068, 15.34], [7.603, 7.832, 19.826], [1.959, 8.245, 20.2]]}, "structure_after_r2SCAN": {"cell_angstrom": [10.5, 10.5, 30.0], "elements": "O O Si O O O O O O O Si O O O Si Si O O Si Si O O Si Si O O Si O Si Si O Si Si Si Si Si O Si Si O Si O Si O O O O O Si O O O O O O Si O O O O O O O Si O O Si O O O O O Hf O O Hf O O O O O Hf Hf Hf O Hf O O O O Hf O O O Hf O O Hf Hf O O O O O O O Hf O O O Hf Hf Hf O O O O O O O O Hf O O O Hf Hf Hf O Hf O Hf O O Hf O O O O Hf Hf Hf O O Ta O Ta O O O Cs O Ta Cs O O O O O O O Ta Ta O O Ta O O", "tags": "010111010010110100001001011111000111000000000101000011110111110111111000211212212211112222212211112211211212211121122121221121121222211211221221111111111111111111111111", "positions_angstrom": [[8.918, 8.432, 8.392], [8.725, 9.371, 16.914], [9.775, 1.052, 7.158], [8.229, 10.252, 10.111], [8.554, 7.427, 10.69], [5.91, 0.508, 11.035], [4.837, 8.443, 7.99], [9.268, 6.721, 13.037], [6.283, 1.078, 8.606], [0.777, 1.049, 6.571], [3.48, 8.301, 12.862], [5.702, 6.305, 5.561], [0.706, 0.172, 10.943], [5.001, 6.608, 9.982], [7.134, 6.383, 6.434], [1.011, 9.805, 12.277], [3.78, 4.45, 5.306], [2.109, 9.531, 5.446], [1.842, 8.138, 6.287], [5.511, 2.351, 7.96], [8.045, 8.652, 14.408], [2.535, 3.349, 7.26], [4.111, 5.93, 5.957], [8.799, 3.471, 10.448], [6.579, 3.515, 7.737], [1.609, 0.245, 13.417], [0.461, 1.42, 9.96], [2.75, 6.256, 10.904], [9.439, 8.166, 13.792], [8.025, 8.656, 9.769], [4.159, 5.885, 7.581], [8.142, 3.76, 7.459], [2.794, 3.078, 8.829], [1.64, 4.113, 13.937], [1.647, 5.131, 10.943], [9.268, 6.206, 11.484], [8.94, 2.442, 6.859], [2.239, 0.499, 6.144], [9.228, 8.556, 6.801], [8.087, 7.658, 6.032], [5.133, 6.892, 8.424], [8.111, 5.044, 6.434], [3.501, 2.99, 5.996], [4.367, 2.756, 9.029], [4.866, 2.257, 6.486], [10.235, 2.717, 10.677], [2.849, 6.98, 5.638], [4.892, 4.568, 11.707], [3.508, 9.333, 8.319], [3.264, 0.193, 7.425], [6.653, 6.576, 7.976], [2.259, 8.384, 7.856], [6.385, 8.675, 10.08], [0.214, 5.876, 10.844], [1.767, 4.286, 12.334], [5.188, 9.578, 10.776], [0.204, 7.961, 6.344], [2.057, 4.247, 9.65], [7.659, 2.33, 10.601], [4.289, 6.916, 12.656], [2.077, 8.596, 12.051], [4.589, 9.333, 12.246], [8.663, 4.085, 8.97], [7.103, 0.93, 10.04], [3.838, 9.737, 9.848], [8.546, 4.727, 11.467], [4.31, 5.95, 11.312], [1.924, 1.794, 9.369], [0.643, 5.259, 14.51], [9.102, 10.183, 6.549], [2.8, 1.732, 5.213], [9.939, 0.973, 8.778], [10.552, 8.164, 24.065], [5.296, 0.146, 20.916], [8.722, 5.271, 20.733], [7.051, 2.916, 24.067], [1.721, 5.385, 20.838], [1.804, 4.209, 24.439], [3.551, 1.441, 22.677], [5.149, 8.332, 19.793], [10.55, 9.415, 22.481], [3.552, 2.915, 24.065], [5.54, 1.551, 18.326], [0.276, 9.289, 20.38], [2.012, 9.869, 16.411], [8.75, 6.307, 18.928], [8.802, 1.77, 24.491], [3.551, 6.692, 22.679], [7.053, 6.691, 22.679], [8.8, 9.459, 24.439], [8.802, 5.579, 22.966], [4.043, 8.182, 17.303], [10.552, 6.693, 22.675], [1.8, 1.768, 24.489], [1.913, 1.777, 18.832], [6.88, 5.433, 18.811], [5.734, 10.354, 16.727], [10.543, 3.858, 20.417], [3.552, 8.165, 24.066], [5.301, 1.769, 24.491], [1.8, 0.187, 20.772], [0.187, 10.33, 18.563], [10.551, 1.442, 22.678], [3.66, 0.592, 18.793], [10.287, 7.491, 19.8], [5.302, 7.019, 24.491], [5.233, 6.807, 18.312], [7.051, 9.414, 22.482], [10.551, 4.166, 22.485], [8.912, 10.4, 20.74], [6.887, 9.362, 20.359], [8.746, 1.424, 19.266], [7.053, 8.164, 24.066], [3.574, 5.995, 19.204], [3.053, 4.163, 14.778], [5.297, 4.21, 24.44], [8.798, 4.211, 24.441], [1.838, 5.426, 17.003], [7.052, 1.442, 22.679], [7.312, 2.671, 18.572], [8.804, 7.018, 24.491], [5.301, 0.328, 22.966], [10.467, 2.392, 18.877], [1.876, 2.858, 20.553], [3.551, 4.165, 22.481], [3.588, 4.265, 20.365], [6.915, 4.008, 20.268], [1.8, 0.329, 22.964], [5.345, 5.221, 20.927], [5.301, 5.579, 22.967], [5.301, 9.459, 24.439], [8.8, 0.33, 22.966], [7.051, 4.164, 22.483], [2.966, 3.543, 18.525], [3.628, 9.649, 20.28], [1.8, 9.459, 24.437], [8.701, 2.728, 20.724], [0.808, 7.697, 17.413], [3.552, 9.413, 22.482], [10.552, 2.915, 24.067], [1.608, 6.52, 19.058], [1.801, 5.579, 22.967], [1.8, 7.019, 24.491], [7.061, 0.212, 18.908], [3.995, 9.407, 15.847], [3.617, 0.698, 15.113], [0.116, 9.478, 16.818], [3.086, 8.46, 14.422], [5.509, 8.692, 14.872], [4.655, 5.384, 16.88], [6.389, 5.452, 14.25], [4.844, 2.676, 16.825], [3.484, 3.988, 16.683], [4.054, 2.089, 12.419], [1.988, 2.201, 16.768], [10.426, 0.445, 15.632], [9.236, 5.937, 16.826], [10.075, 9.194, 12.736], [10.546, 5.134, 18.908], [10.469, 7.986, 15.089], [5.147, 2.883, 19.902], [6.991, 9.007, 16.047], [0.373, 6.254, 16.104], [6.722, 7.481, 16.991], [1.073, 2.65, 14.236], [1.712, 1.081, 15.174], [7.785, 7.906, 19.514], [2.125, 8.314, 19.934]]}, "run_times": ["melt and quench of 2 cells with the learned potential PET-MAD, 64 runs (168 atoms): 2,110 to 6,771 s each on 4 vCPUs (AMD EPYC, Intel Xeon).", "r²SCAN relaxation, 128 runs (168 atoms): 144 to 1,174 s each on 16 vCPUs (AMD EPYC, Intel Xeon).", "HSE06 single point, 4 runs (168 atoms): 467 to 1,101 s each on 16 vCPUs (AMD EPYC)."]}